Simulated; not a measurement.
{"formula": "C19H11Cl2CuN3OS2", "space_group": "P-1", "property": "orbital make-up of the electronic states", "method": {"name": "r²SCAN+rVV10, with Löwdin's projections of the states", "program": "our DFT code", "known_error": "In our tests on 61 crystals, our DFT code and VASP agreed within 0.05 eV on a centre and 1 point on a share nine times in ten, but another choice of orbitals often changes a share by 10 to 60% of itself, and typically moves a centre by 0.1 eV, or by 0.3 for an early metal's d and 0.7 for a metal's p."}, "notes": ["Our DFT code projects the states on free atoms' orbitals, made orthogonal by Löwdin's method, and our own script averages over energy, so counts and shares are approximate.", "A shell's centre is the mean energy of the middle 80% of its filled states, over all its element's atoms, and its marks are the means around their 10% and 90% points. Its count includes its share of the bonds, so a formally empty shell has one too.", "What a shell has below the lowest energy that is counted, as in the 2s bands of N, O and F, is left out, so its count can be short.", "Energies are from the valence-band top, and states are counted down to −12 eV. A shell may have gaps between its marks, so its centre is a mean and needn't be a level. Weight in a distant band can pull a mark far out, and the centre too.", "The shares of the highest filled and the lowest empty state are means over any states that are degenerate with them. Those within 0.3 eV can differ, since a flatter band nearby can outweigh that state.", "The rest of the states lies in shells that aren't named, such as most elements' outer s, or in no orbital, as between the atoms. Most metals' empty p shells aren't projected on, so their neighbours' counts and shares take in part of that weight.", "The remaining notes are on the crystal's structure and ground state.", "r²SCAN binds monovalent Cu in halides too weakly against divalent Cu and the metal, by 0.3 to 0.5 eV for each Cu atom in our tests against measurement. So it makes the real CuCl, CuBr and CuI unstable, and halides with less Cu too stable.", "Without a U, the gap in r²SCAN+rVV10 of a compound with moments on an open d shell can be several times too narrow.", "r²SCAN+rVV10 can choose the wrong magnetic order, or give one to a crystal that really has none."], "caution": "The crystal's structure or ground state is in some doubt; see the notes after the results.", "values": {"filled_shells": {"Cu 3d": {"electrons_per_atom": 9.3, "centre_eV": -2.35, "lower_mark_eV": -4.3, "upper_mark_eV": -0.5}, "C 2p": {"electrons_per_atom": 2.6, "centre_eV": -5.25, "lower_mark_eV": -9.5, "upper_mark_eV": -1.2}, "O 2p": {"electrons_per_atom": 4.2, "centre_eV": -5.76, "lower_mark_eV": -9.9, "upper_mark_eV": -2.4}, "N 2p": {"electrons_per_atom": 3.5, "centre_eV": -5.2, "lower_mark_eV": -9.5, "upper_mark_eV": -1.7}, "H 1s": {"electrons_per_atom": 0.7, "centre_eV": -6.41, "lower_mark_eV": -9.9, "upper_mark_eV": -3.7}, "S 3p": {"electrons_per_atom": 3.7, "centre_eV": -4.33, "lower_mark_eV": -8.5, "upper_mark_eV": -2.0}, "Cl 3p": {"electrons_per_atom": 5.7, "centre_eV": -1.29, "lower_mark_eV": -2.9, "upper_mark_eV": -0.4}}, "shares_within_0.3_eV_of_the_valence_band_top_percent": {"C 2p": 35, "Cl 3p": 34, "Cu 3d": 21, "N 2p": 6, "S 3p": 1, "O 2p": 1, "the rest": 3}, "shares_within_0.3_eV_of_the_conduction_band_bottom_percent": {"Cu 3d": 56, "N 2p": 18, "Cl 3p": 10, "C 2p": 3, "S 3p": 2, "H 1s": 1, "the rest": 10}, "shares_of_the_highest_filled_state_percent": {"Cl 3p": 38, "Cu 3d": 29, "C 2p": 26, "N 2p": 3, "S 3p": 1, "the rest": 2}, "shares_of_the_lowest_empty_state_percent": {"Cu 3d": 56, "N 2p": 18, "Cl 3p": 10, "C 2p": 4, "S 3p": 2, "H 1s": 1, "the rest": 10}}, "structure": {"cell": {"a": 7.851, "b": 10.949, "c": 11.181, "alpha": 110.51, "beta": 92.82, "gamma": 89.99}, "sites": [["Cu", "2i", 0.1008, 0.3734, 0.1002], ["C", "2i", 0.0659, 0.4058, 0.73], ["C", "2i", 0.0926, 0.6437, 0.2415], ["C", "2i", 0.09, 0.8804, 0.6628], ["C", "2i", 0.096, 0.8907, 0.0352], ["C", "2i", 0.1334, 0.7522, 0.5982], ["C", "2i", 0.1884, 0.3384, 0.6481], ["C", "2i", 0.2027, 0.9843, 0.6761], ["C", "2i", 0.2262, 0.7304, 0.8887], ["C", "2i", 0.232, 0.5971, 0.7994], ["C", "2i", 0.2427, 0.9558, 0.0307], ["C", "2i", 0.293, 0.7286, 0.5449], ["C", "2i", 0.3322, 0.6182, 0.1373], ["C", "2i", 0.3393, 0.4051, 0.644], ["C", "2i", 0.3424, 0.7496, 0.2015], ["C", "2i", 0.3629, 0.5365, 0.723], ["C", "2i", 0.3625, 0.9632, 0.6247], ["C", "2i", 0.3766, 0.6165, 0.464], ["C", "2i", 0.4032, 0.8349, 0.5605], ["C", "2i", 0.4727, 0.3393, 0.5634], ["O", "2i", 0.4532, 0.2063, 0.5042], ["N", "2i", 0.087, 0.5325, 0.7998], ["N", "2i", 0.0874, 0.7649, 0.9553], ["N", "2i", 0.1916, 0.5596, 0.1599], ["H", "2i", 0.0342, 0.1015, 0.2966], ["H", "2i", -0.0097, 0.9302, 0.0943], ["H", "2i", 0.0436, 0.6738, 0.5895], ["H", "2i", 0.1695, 0.2365, 0.59], ["H", "2i", 0.1672, 0.0836, 0.7291], ["H", "2i", 0.2766, 0.057, 0.0846], ["H", "2i", 0.3299, 0.5165, 0.4266], ["H", "2i", 0.4245, 0.5615, 0.0733], ["H", "2i", 0.4403, 0.8164, 0.1963], ["H", "2i", 0.4479, 0.0428, 0.6305], ["H", "2i", 0.4812, 0.5894, 0.7255], ["S", "2i", 0.1695, 0.8002, 0.2924], ["S", "2i", 0.3734, 0.8542, 0.9227], ["Cl", "2i", 0.2441, 0.2933, 0.2578], ["Cl", "2i", 0.2702, 0.2914, 0.9371]], "relaxed_in": "r²SCAN+rVV10", "starting_structure": "a measured one from the Crystallography Open Database"}, "ground_state": {"method": "r²SCAN+rVV10", "program": "our DFT code", "energy_above_hull_meV_per_atom": 285, "magnetic_order": "antiferromagnetic", "kind_of_order_is_decided_in_this_method": false}, "notes_on_the_results": {"notes": ["The remaining notes are on the crystal's structure and ground state.", "Its volume ends 5% smaller than in the measured structure from which it began. The calculation leaves out thermal and zero-point expansion.", "The magnetic order is undecided, since the lowest states are too close to rank with confidence."]}, "run_times": {"this_property": ["Our DFT code, r²SCAN+rVV10 single point with density of states (78 atoms, 36 k-points, 252-point k-mesh for the density of states, spin-polarised): 32 min on 16 vCPUs (Intel Xeon)."]}}